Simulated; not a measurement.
{"property": "capture of carriers at a defect's level", "host": "4H-SiC", "formula": "SiC", "space_group": "P6_3mc", "defect": "B on a site of C next to Be on a site of Si", "symbol": "B_C–Be_Si", "level": "(+2/+1)", "lies_on": "the hexagonal site of C and the hexagonal site of Si", "method": "Every value is calculated by DFT, and not measured, in our plane-wave PAW DFT code. Each is under its method's name: the screened hybrid HSE06; DD-r²SCAN, which is r²SCAN with a share of 1/ε∞ = 0.151 of unscreened exact exchange; the middle-range hybrid HISS; or plain r²SCAN, whose gap is too narrow. The cell has 160 sites, on r²SCAN's lattice, with a shifted 2×2×2 k-mesh and smooth cutoffs centred on 390 eV (HSE06, DD-r²SCAN, HISS and r²SCAN). Each charge's start came from a search of many sites, shapes and spins in r²SCAN and HSE06, on an earlier build. HSE06 relaxed those starts. To find two states that a downhill path joins, one charge's structure is then given the other charge and relaxed. Each method relaxed both states at those spins, and followed each along the line through the minima, with closed shells kept unpolarised. Lower electronic states were searched for at both minima's structures, and not at the other points. The points take a looser SCF tolerance than the default, which moved a test's energy by under 0.2 meV. Where the carrier leaves its orbital on the defect, the difference of the two curves is extended as a straight line. Levels have Kumagai and Oba's correction (Phys. Rev. B 89, 195205), and count from that method's own band edges. The ions beyond the cell are added, as a second vibration that a point charge displaces, to the relaxation energies, Huang–Rhys factors, light, barriers and cross-sections. Cross-sections follow Alkauskas, Yan and Van de Walle (Phys. Rev. B 90, 075202), on each method's anharmonic curves. All take HSE06's electron–phonon coupling with the bands within 26 meV of the edge, uncorrected for the cell's charge, and a point charge's Sommerfeld factor at HSE06's harmonic mean mass. That analysis is by our own code. There is no spin–orbit coupling, dispersion term, vibrational entropy or narrowing of the gap by vibrations.", "lab_check": {"result": "This kind missed most of the marks that were set before it was compared with measurements. Only its levels passed. The figures are HSE06's, mostly for Si, Ge and GaN, and no gate oxide or silicon nitride was checked.", "levels": "Passed in HSE06 and DD-r²SCAN, and missed in the other two. 55 of 57 were found, and missed by 0.13 eV on average (10% of the gap), and by up to 0.67. DD-r²SCAN's missed by 0.13, HISS's by 0.18 and r²SCAN's by 0.28. Differences within a host missed by 0.14 eV, which is 90% of their mean size, though those over 0.2 eV had the right sign in 93% of pairs. The only three in oxides (Ga₂O₃ and ZnO) were all about 0.4 eV too shallow (34 to 71% of their depth). HSE06's gaps of GaN and AlN are 8% too narrow, and the other hybrids' 5 to 16% too wide. Oxides' gaps may be further off.", "relaxation_energies": "Missed. 20 were too large by 0.17 eV on average (53% of the measured mean), as an offset and not a factor, and the other hybrids' were larger still. In GaN about 0.07 eV of that comes from how the measured ones are defined. Changes within a host were good to 28%, and those over 0.1 eV had the right sign in 96% of pairs. Ten phonon energies were 37% too low, largely as they leave out the ions beyond the cell.", "light": "Missed. All 16 energies were too low, by 0.45 eV on average (17%; DD-r²SCAN's missed by 12% and HISS's by 11%) and by up to 1.3 in ZnO, though changes over 0.2 eV within a host all had the right sign. Ten widths in GaN were within 11% on average, but their order was unreliable.", "cross_sections": "Missed badly. 30 of 44 got a value. The 16 that release under three times their relaxation energy were off by a median factor of 10, and by up to 10⁵. The other 14 were off by a median factor of about 6,000, and by up to 10¹⁰ or more, nearly all too low, as were all 7 at attractive centres.", "barriers": "Missed. The cross-sections' own had a value for only 11, which missed by 0.02 eV on average, or as much as their size. Of the 16 classical barriers on the curves, 8 were under 0.1 eV, and the rest were 0.12 to 2.3 eV. So a high barrier or a small cross-section here doesn't show that the real capture is slow."}, "known_error": "A random sample, of 69 levels of 25 defects, was repeated in HSE06 in a cell about twice as large, at one k-point. In gaps over 2 eV the levels moved by 0.3% of the gap on average, the relaxation energies by 1.5% of their mean and the barriers by 5% of theirs. In narrower gaps those were 1.3%, 7% and 27%, the last mostly in a few cases. Cross-sections typically moved under twofold, but at worst by over 10⁵ (in Ge). By the later, fuller set of those repeats, about one in nine distances between the minima, and one in seven Huang–Rhys factors, moved by 10% or more. Searching 26 crossings in all coordinates changed their barriers by about 20% of their mean, and lowered 5 by over 0.1 eV. In a small cell, VASP's HSE06 repeated 172 sums of the two relaxation energies to 0.3% of their mean in the wider gaps, and to 0.5% in the narrower. In one more it ended in another electronic state, and was 55% higher. A barrier that rests on an extended curve is rough. Searching 61 defects again, with three times the random moves, found a lower state at 7 of their 183 stable charges (4%).", "definitions": "Q is the mass-weighted distance along the straight line from the higher charge's minimum (x = 0) to the lower's (x = 1). A charge's relaxation energy is its energy at the other's structure above its own minimum. Its phonon energy is from the cell's curvature along Q about that minimum, and its Huang–Rhys factor counts the phonons in its relaxation. A barrier on the curves is the least classical energy at which the two states meet, with the carrier at its band's edge. Tunnelling or a crossing off the line can make a real activation energy far lower, and a repulsive centre's field adds to it. Marcus's is (released − λ)²/4λ, for the mean relaxation energy λ, where the two are within twofold. A capture is inverted if it releases more than the final charge's relaxation energy. Light's energies are vertical ones, between the level and that band's edge. They're given where they lie in the gap and both charges keep the carrier on the defect, and don't show that it glows. A width is at half height, for a Gaussian. It takes one vibration along the line for all those in the cell, and so is narrower than they would give wherever soft and stiff ones both take part. A cross-section is for direct capture by many phonons alone, into one final structure, and is the coefficient over √(3kT/m), with the density-of-states mass. It leaves out capture through excited or hydrogen-like states, other vibrations, Auger capture and light, so a real one can be far larger. The carrier is taken to be in its band, though many oxides trap holes by themselves. A host's atom between the sites, with an empty site beside it, has sometimes just swung aside by about 1 Å, with its bonds whole. A small v is a vacancy.", "notes_with_values_in_HSE06_unless_they_name_another_method": ["Some of these results are doubtful; see the notes after them."], "band_gap_eV": {"HSE06": 3.14, "DD-r²SCAN": 3.5, "HISS": 3.68, "r²SCAN": 2.61}, "level_above_valence_band_eV": {"HSE06": 0.82, "DD-r²SCAN": 0.99, "HISS": 1.12, "r²SCAN": 0.49}, "distance_between_the_minima_u½Å": {"HSE06": 1.01, "DD-r²SCAN": 1.0, "HISS": 1.05, "r²SCAN": 0.95}, "longest_move_of_an_atom_Å": {"HSE06": 0.09, "DD-r²SCAN": 0.1, "HISS": 0.11, "r²SCAN": 0.1}, "part_of_each_relaxation_energy_from_ions_beyond_the_cell_eV": 0.09, "states": [{"charge": 2, "net_spin_μB": 1, "structure_in_HSE06": "One B lies 0.60 Å from a 4-fold site of Si, with 3 C at 1.61 to 1.69 Å and 1 Be at 1.85 Å. One Be lies 0.87 Å from a 4-fold site of C, with 1 B at 1.85 Å, 1 C at 1.96 Å and 2 Si at 2.13 to 2.55 Å. Those two atoms are 1.85 Å apart.", "relaxation_energy_eV": {"HSE06": 0.43, "DD-r²SCAN": 0.44, "HISS": 0.49, "r²SCAN": 0.39}, "phonon_energy_meV": {"HSE06": 52, "DD-r²SCAN": 54, "HISS": 54, "r²SCAN": 53}, "Huang_Rhys_factor": {"HSE06": 7.3, "DD-r²SCAN": 7.3, "HISS": 8.1, "r²SCAN": 6.5}}, {"charge": 1, "net_spin_μB": 0, "structure_in_HSE06": "One B lies 0.52 Å from a 4-fold site of Si, with 3 C at 1.62 to 1.71 Å and 1 Be at 1.85 Å. One Be lies 0.79 Å from a 4-fold site of C, with 1 B at 1.85 Å, 1 C at 2.00 Å and 3 Si at 2.04 to 2.44 Å. Those two atoms are 1.85 Å apart.", "relaxation_energy_eV": {"HSE06": 0.43, "DD-r²SCAN": 0.44, "HISS": 0.48, "r²SCAN": 0.4}, "phonon_energy_meV": {"HSE06": 54, "DD-r²SCAN": 56, "HISS": 57, "r²SCAN": 55}, "Huang_Rhys_factor": {"HSE06": 7.0, "DD-r²SCAN": 7.0, "HISS": 7.7, "r²SCAN": 6.3}}], "electron_capture": {"reaction": "B_C–Be_Si(+2) + e⁻ → B_C–Be_Si(+1)", "centre": "attractive", "energy_released_eV": {"HSE06": 2.32, "DD-r²SCAN": 2.51, "HISS": 2.56, "r²SCAN": 2.12}, "barrier_rests_on_an_extended_curve_in": "HSE06, DD-r²SCAN, HISS and r²SCAN", "barrier_on_the_curves_eV": {"HSE06": "over 2.5", "DD-r²SCAN": "over 2.5", "HISS": "over 2.5", "r²SCAN": "over 2.5"}, "Marcus's_barrier_eV": {"HSE06": 2.08, "DD-r²SCAN": 2.44, "HISS": 2.23, "r²SCAN": 1.89}, "emitted_light_eV": {"HSE06": 1.89, "DD-r²SCAN": 2.08, "HISS": 2.08, "r²SCAN": 1.73}, "its_width_at_0_K_eV": {"HSE06": 0.39, "DD-r²SCAN": 0.4, "HISS": 0.41, "r²SCAN": 0.38}, "absorbed_light_that_frees_the_carrier_eV": {"HSE06": 2.76, "DD-r²SCAN": 2.96, "HISS": 3.05, "r²SCAN": 2.51}, "doubts_on_the_cross_section": "In HSE06 the capture releases over three times its relaxation energy, where one vibration gives far too little, and other routes usually take over. An attractive centre often captures much faster through its hydrogen-like states.", "direct_multiphonon_cross_section_at_300_K_cm²": {"HSE06": "under 1e-24", "DD-r²SCAN": "under 1e-24", "HISS": "under 1e-24", "r²SCAN": "under 1e-24"}, "in_HSE06": {"coupling_eV_per_u½Å": 0.012, "coupling_taken_at": "B_C–Be_Si(+1)", "Sommerfeld_factor_at_300_K": 19.0}}, "hole_capture": {"reaction": "B_C–Be_Si(+1) + h⁺ → B_C–Be_Si(+2)", "centre": "repulsive", "energy_released_eV": {"HSE06": 0.82, "DD-r²SCAN": 0.99, "HISS": 1.12, "r²SCAN": 0.49}, "barrier_on_the_curves_eV": {"HSE06": 0.09, "r²SCAN": 0.01}, "Marcus's_barrier_eV": {"HSE06": 0.09, "DD-r²SCAN": 0.17, "HISS": 0.21, "r²SCAN": 0.01}, "emitted_light_eV": {"HSE06": 0.38, "DD-r²SCAN": 0.55, "HISS": 0.63, "r²SCAN": 0.09}, "its_width_at_0_K_eV": {"DD-r²SCAN": 0.41, "HISS": 0.43}, "absorbed_light_that_frees_the_carrier_eV": {"HSE06": 1.25, "DD-r²SCAN": 1.43, "HISS": 1.6, "r²SCAN": 0.88}, "direct_multiphonon_cross_section_at_300_K_cm²": {"HSE06": 3.4e-18, "DD-r²SCAN": 8.1e-19, "HISS": 4.8e-19, "r²SCAN": 1.3e-17}, "its_range_among_the_hybrids_in_decades": 0.9, "in_HSE06": {"coupling_eV_per_u½Å": 0.037, "coupling_taken_at": "B_C–Be_Si(+2)", "Sommerfeld_factor_at_300_K": 0.0028, "coefficient_at_300_K_cm³_per_s": 3.1e-11, "cross_section_cm²": {"150 K": 4.9e-19, "450 K": 9.5e-18}, "its_activation_energy_near_300_K_eV": 0.07}}, "agreement_between_methods": {"the_level_lies": {"in the gap's lower half": "HSE06, DD-r²SCAN, HISS and r²SCAN"}, "the_lower_barrier_on_the_curves_is": {"the hole's": "HSE06, DD-r²SCAN, HISS and r²SCAN"}, "the_electron's_capture_is": {"inverted": "HSE06, DD-r²SCAN, HISS and r²SCAN"}, "the_hole's_capture_is": {"inverted": "HSE06, DD-r²SCAN, HISS and r²SCAN"}, "range_of_λ_among_the_hybrids_as_percent_of_its_mean": 12}, "atoms_in_HSE06": {"orbital_that_takes_the_carrier": "By Löwdin's projections at x = 0.5 and one k-point, which can make like atoms differ, it has 29% on Si1 (mostly p), 12% on B1 (mostly p), 8% on Be1 (mostly p) and 5% on Si2 (mostly p), and 7% on the half of the atoms that is furthest from the defect.", "bonds_and_near_distances_that_change_most_Å_from_+2_to_+1": ["Si3–Be1 2.565 → 2.444", "Si2–Be1 2.550 → 2.441", "Si1–Be1 2.134 → 2.044", "C5–Si5 1.887 → 1.846", "Si4–C4 1.888 → 1.848", "C3–Be1 1.962 → 2.001"], "columns": "atom | place at x = 0, in Å from the defect's middle | move to x = 1, in Å | moments at x = 0 and 1, in μB | Bader charges likewise", "nearest_atoms": ["B1 | -0.26 0.16 -0.87 | -0.03 0.01 0.08 | 0.07 0.00 | 1.53 1.40", "Be1 | 0.26 -0.16 0.87 | -0.02 0.02 0.09 | 0.17 0.00 | 1.21 1.30", "C1 | -0.18 1.77 -0.95 | -0.01 0.02 -0.02 | 0.03 0.00 | -2.70 -2.72", "C2 | -1.61 -0.71 -0.95 | -0.03 0.00 -0.02 | 0.03 0.00 | -2.70 -2.72", "C3 | 1.20 -0.68 -0.77 | -0.01 0.01 0.05 | 0.01 0.00 | -2.73 -2.64", "Si1 | 1.60 -0.92 2.35 | -0.02 0.02 -0.05 | 0.21 0.00 | 1.86 1.52", "Si2 | -1.77 -0.80 2.27 | 0.02 0.06 -0.03 | 0.05 0.00 | 2.32 2.20", "Si3 | -0.18 1.94 2.27 | -0.03 -0.06 -0.03 | 0.04 0.00 | 2.33 2.22", "C4 | 1.42 -2.62 1.62 | 0.04 -0.04 0.01 | 0.06 0.00 | -2.81 -2.85", "C5 | 2.99 0.09 1.62 | 0.06 -0.01 0.01 | 0.06 0.00 | -2.81 -2.85", "Si4 | 2.98 -3.50 2.24 | 0.01 -0.01 0.00 | 0.02 0.00 | 2.87 2.88", "Si5 | 4.53 -0.81 2.24 | 0.02 0.00 0.00 | 0.02 0.00 | 2.87 2.88"]}, "curves_in_HSE06": {"columns": "x | Q in u½Å | the cell's energy in eV above its own minimum, of B_C–Be_Si(+2) | of B_C–Be_Si(+1). Brackets mark a point that the curve leaves out, as one charge's electrons are changing their state there or before it, and a dash one that wasn't obtained.", "points": ["-3.27 | -3.30 | 2.582 | (4.309)", "-2.19 | -2.22 | 1.335 | 2.766", "-1.37 | -1.39 | 0.578 | 1.690", "-0.64 | -0.65 | 0.134 | 0.873", "0.00 | 0.00 | 0.000 | 0.341", "0.25 | 0.25 | 0.021 | 0.195", "0.50 | 0.51 | 0.085 | 0.088", "0.75 | 0.76 | 0.193 | 0.022", "1.00 | 1.01 | 0.345 | 0.000", "1.63 | 1.65 | 0.922 | 0.148", "2.26 | 2.28 | 1.772 | 0.610", "2.88 | 2.92 | (2.755) | 1.408", "3.54 | 3.58 | – | 2.607"]}, "host_crystal": {"primitive_cell_Å": ["3.0779 0.0000 0.0000", "-1.5390 2.6655 0.0000", "0.0000 0.0000 10.0772"], "supercell_matrix": [[0, 4, 0], [2, -1, -1], [-5, -2, 0]], "nearest_image_Å": 12.3, "means_over_directions_in_r²SCAN": {"optical_permittivity": 6.64, "static_permittivity": 10.0, "mean_longitudinal_optical_phonon_meV": 121}, "masses_of_one_band_and_valley_in_HSE06": {"electron": {"density_of_states": 0.35, "harmonic_mean": 0.34}, "hole": {"density_of_states": 1.6, "harmonic_mean": 0.68}}}, "notes_on_the_results": {"notes_with_values_in_HSE06_unless_they_name_another_method": ["The search for starts, in HSE06 or r²SCAN, met a state well under its own lowest B_C–Be_Si(+2), at this charge or another, in which the host had rearranged further or another defect had formed. That state wasn't taken as a start.", "The search for starts, in HSE06 or r²SCAN, met a state a little under its own lowest B_C–Be_Si(+1), at this charge or another, in which the host had rearranged further or another defect had formed. That state wasn't taken as a start.", "In B_C–Be_Si(+1) an atom has taken another's site.", "When the search's B_C–Be_Si(+1), which is 0.19 eV above the lowest, was given a hole, it relaxed to a state 0.42 eV above the lowest B_C–Be_Si(+2), which lies on the hexagonal site of C and the hexagonal site of Si."]}, "run_times": ["HSE06 relaxation and search for lower electronic states in our DFT code, 4 runs (160 atoms): 21 to 43 s each on one H100.", "HSE06 in our DFT code: both charges' relaxations, the points of both curves, and the searches for lower electronic states (160 atoms): 173 s on one H100.", "HSE06 relaxation of the perfect supercell, and band edges in the primitive cell, in our DFT code (160 atoms): 12 s on one H200.", "HSE06 electron–phonon couplings with the band edges in our DFT code (160 atoms): 107 s on one H100.", "DD-r²SCAN in our DFT code: both charges' relaxations, the points of both curves, and the searches for lower electronic states (160 atoms): 249 s on one H100.", "DD-r²SCAN relaxation of the perfect supercell, and band edges in the primitive cell, in our DFT code (160 atoms): 15 s on one H100.", "HISS in our DFT code: both charges' relaxations, the points of both curves, and the searches for lower electronic states (160 atoms): 219 s on one H100.", "HISS relaxation of the perfect supercell, and band edges in the primitive cell, in our DFT code (160 atoms): 33 s on one H200.", "r²SCAN in our DFT code: both charges' relaxations, the points of both curves, and the searches for lower electronic states (160 atoms): 1,154 s on 32 vCPUs (AMD EPYC 9755).", "r²SCAN relaxation of the perfect supercell, and band edges in the primitive cell, in our DFT code (160 atoms): 17 s on 32 vCPUs (AMD EPYC)."]}